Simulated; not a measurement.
{"formula": "Na2PdF4", "space_group": "P2_1/c", "property": "Seebeck coefficient against doping and temperature", "of": {"carriers": "electrons"}, "method": {"name": "Boltzmann equation at a constant relaxation time, on r²SCAN's bands with spin–orbit coupling", "program": "The DFT code and BoltzTraP2 26.3.1", "known_error": "In our only tests with gaps over 1 eV in r²SCAN, on three oxides and TiCoSb, whose gaps reach 2.2 eV, it fell short of all 14 measured coefficients, typically by a third. Our checks add no k-points between the lines that a note describes, so a value can occasionally be off by several times what they show, above all where many bands cross near an edge, as in a supercell."}, "notes": ["Each mass is that of one parabolic band with as many electrons and the same conductivity or Seebeck coefficient.", "While one sign of carrier conducts, the coefficient depends on how the relaxation time changes with energy, and not on its length. The second set of values has scattering in proportion to the density of states, which in doped crystals missed measurements by more, nearly always falling short, and sometimes had the wrong sign.", "Doping only moves the Fermi level in the static crystal's bands, which is crude at 10²¹ per cm³. Phonon drag and polarons are left out, and whether the crystal can be so doped or so heated isn't calculated.", "The remaining notes are on the crystal's structure and ground state.", "In our tests on compounds of Rh, Ir, Pd, Pt or Au with oxygen or a halogen, the gap in r²SCAN was typically 30 to 50% narrower than HSE06's, which may itself be too wide."], "caution": "Some of these results are doubtful; see the notes after them.", "values": {"net_doping_per_cm3": [1e+18, 1e+19, 1e+20, 1e+21], "seebeck_coefficient_microvolt_per_K": {"300 K": [-861, -662, -464, -262], "600 K": [-867, -668, -470, -268], "900 K": [-767, -667, -469, -267]}, "seebeck_coefficient_with_scattering_by_density_of_states_microvolt_per_K": {"300 K": [-879, -680, -482, -280], "600 K": [-879, -680, -482, -280], "900 K": [-386, -670, -478, -276]}, "seebeck_coefficient_by_axis_microvolt_per_K": {"best conducting": {"300 K": [-858, -660, -461, -259], "600 K": [-864, -665, -466, -264], "900 K": [-862, -665, -466, -264]}, "second": {"300 K": [-913, -715, -516, -317], "600 K": [-907, -709, -510, -308], "900 K": [null, -692, -498, -296]}, "third": {"300 K": [-846, -648, -449, -250], "600 K": [-863, -665, -466, -265], "900 K": [null, -626, -467, -266]}}, "conductivity_over_relaxation_time_1e18_per_ohm_m_s": {"300 K": [0.0017, 0.017, 0.17, 1.6], "600 K": [0.0012, 0.012, 0.12, 1.2], "900 K": [0.00095, 0.009, 0.09, 0.87]}, "conductivity_over_relaxation_time_by_axis_1e18_per_ohm_m_s": {"best conducting": {"300 K": [0.0046, 0.046, 0.46, 4.6], "600 K": [0.0033, 0.033, 0.33, 3.2], "900 K": [0.0024, 0.024, 0.24, 2.3]}, "second": {"300 K": [0.00024, 0.0024, 0.024, 0.25], "600 K": [0.00026, 0.0026, 0.026, 0.26], "900 K": [0.0003, 0.0023, 0.023, 0.23]}, "third": {"300 K": [8.8e-05, 0.00088, 0.0088, 0.084], "600 K": [6e-05, 0.0006, 0.006, 0.058], "900 K": [0.00011, 0.00045, 0.0044, 0.043]}}, "undoped_seebeck_coefficient_microvolt_per_K": {"900 K": 834}, "undoped_seebeck_coefficient_with_scattering_by_density_of_states_microvolt_per_K": {"900 K": 1021}, "undoped_seebeck_coefficient_by_axis_microvolt_per_K": {"best conducting": {"900 K": 1024}, "second": {"900 K": -992}, "third": {"900 K": null}}, "undoped_conductivity_over_relaxation_time_1e18_per_ohm_m_s": {"900 K": 0.00069}, "undoped_conductivity_over_relaxation_time_by_axis_1e18_per_ohm_m_s": {"best conducting": {"900 K": 0.0019}, "second": {"900 K": 0.00018}, "third": {"900 K": 3.7e-05}}, "undoped_carriers_of_each_sign_per_cm3": {"900 K": 7.1e+16}, "fermi_level_above_the_conduction_band_bottom_eV": {"300 K": [-0.22, -0.16, -0.1, -0.04], "600 K": [-0.47, -0.35, -0.23, -0.1], "900 K": [-0.72, -0.54, -0.36, -0.18]}, "conductivity_mass_in_electron_masses": {"300 K": [17, 17, 17, 17], "600 K": [24, 24, 24, 24], "900 K": [31, 31, 31, 32]}, "seebeck_mass_in_electron_masses": {"300 K": [17, 17, 17, 16], "600 K": [9.0, 9.0, 8.9, 8.5], "900 K": [6.0, 6.0, 5.9, 5.6]}, "highest_power_factor_over_relaxation_time_1e10_W_per_m_K2_s": {"300 K": 11, "600 K": 8.3, "900 K": 6.2}, "doping_at_that_power_factor_per_cm3": {"300 K": 1e+21, "600 K": 1e+21, "900 K": 1e+21}, "seebeck_coefficient_at_that_power_factor_microvolt_per_K": {"300 K": -262, "600 K": -268, "900 K": -267}, "gap_of_these_bands_eV": 1.72}, "structure": {"cell": {"a": 3.396, "b": 5.581, "c": 9.929, "beta": 93.99}, "sites": [["Na", "4e", 0.2795, 0.0437, 0.3488], ["Pd", "2a", 0, 0, 0], ["F", "4e", 0.2153, 0.1942, 0.5738], ["F", "4e", 0.2166, 0.6796, 0.661]], "relaxed_in": "r²SCAN", "starting_structure": "a calculated one from the Materials Project"}, "ground_state": {"method": "r²SCAN", "program": "dft", "energy_above_hull_meV_per_atom": 0, "magnetic_order": "none"}, "notes_on_the_results": {"notes": ["The undoped crystal's own electrons and holes change the coefficient by 10 μV/K or more up to 10¹⁸ per cm³ at 900 K, and the second set's often at heavier doping and lower temperature too. Those values hang on the gap, and on giving electrons and holes the same relaxation time. r²SCAN usually makes a gap too narrow. HSE06 gives these bands a gap of 3.62 eV.", "The electrons are so heavy that they may hop rather than move in bands, which the calculation assumes.", "The bands have a gap of 1.72 eV, against a gap of 1.75 eV without spin–orbit coupling.", "Within 0.3 eV of their bottom, the conduction bands have minima at the zone-boundary point k = (0, 0.5, 0) (one valley, shared by 2 bands). Here k is in the reciprocal axes of the conventional cell. Valleys with a barrier of under 15 meV between them count as one. Where two bands cross, the interpolation can make the crossing look like a valley.", "The sums count the calculated bands' states within 1.2 eV of the band edges, with BoltzTraP2's limit on the Fermi function's argument (fd._FD_XMAX) set to 60. For the second set, our script finds the mean squared velocity at each energy in bins of 0.005 meV, on up to eight randomly shifted k-meshes.", "BoltzTraP2 interpolated the bands from 471 k-points that symmetry leaves distinct, and misses further points near the edges by about 1 meV. The crystal's lattice planes lie up to 9.9 Å apart, so each k-point near a band edge was put on a line of 12 across the zone, at right angles to those planes. As a check, the sums were repeated with lines of half as many, and with a Fourier series that is smoother from one line to the next, each time with other random shifts. That changes the given tables of Seebeck coefficients and conductivities by 3% or less, with a coefficient's size taken as at least 86 μV/K and at most 500. Any that it changes by over 5%, or doesn't give, is null, as is an axis's coefficient wherever its conductivity is. So is any mass or power factor that rests on one, or itself changes by over 10%, or whose best doping isn't settled.", "The undoped values hang on the gap, and the coefficient above all on the assumption that electrons and holes have the same relaxation time. At 900 K they hold only for a perfect crystal, since a real one's defects can outnumber so few carriers. At 300 and 600 K so few carriers cross the gap that they aren't given.", "The values without an axis are for grains of all orientations side by side. In so low a symmetry the axes are the conductivity's principal ones, which are found anew at each doping and temperature. It can conduct under 5% as well along the third as it does at best, so the coefficient there is of little use.", "The highest power factor is sought among the dopings of 10¹⁷ to 10²¹ per cm³ that give the coefficient the carriers' own sign, and leave the Fermi level within 0.5 eV of the gap. At 300, 600 and 900 K it is still rising at one of those limits."]}, "run_times": {"this_property": ["r²SCAN+SOC single point with band energies, 2 runs (14 atoms, 48 k-points): 37 s (bands at 154 k-points) and 41 s (bands at 66 k-points) on 16 vCPUs (Intel Xeon).", "r²SCAN+SOC single point with band energies, 2 runs (14 atoms, 48 k-points): 40 s (bands at 148 k-points) and 1.8 min (bands at 149 k-points) on 16 vCPUs (Intel Xeon).", "BoltzTraP2, band interpolation and Boltzmann transport, 3 runs (14 atoms, 10 bands): from 15 s to 17 s (both of those: 471 irreducible k-points) on 4 vCPUs (AMD EPYC), summing to 48 s.", "BoltzTraP2, band interpolation and search for valleys (14 atoms, 10 bands, 180 irreducible k-points): 2 s on 4 vCPUs (AMD EPYC).", "Together these used 63 vCPU-minutes."]}}